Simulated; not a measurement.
{"formula": "BeS", "space_group": "F-43m", "property": "the gap and the moments in a hybrid functional", "method": {"name": "a hybrid functional, starting from the crystal as relaxed in r²SCAN", "program": "dft", "settings": {"hybrid": "B3LYP"}, "run_in": "B3LYP", "as_run": ["The DFT code calculated the crystal as relaxed in r²SCAN, with no atom moved, in B3LYP, which has 20% exact exchange at every range, with parameters fitted to molecules."], "in_general": "Bands and any moments are made self-consistent in the hybrid from the ground state's magnetic order, with atoms held and without spin–orbit coupling. The less a crystal screens, the more exact exchange it needs. In our tests against 125 nonmagnetic solids' measured gaps, HSE06 was mostly nearer where PBE0 gave under 5 eV, which averaged 0.5 too wide. PBE0 was nearer above. Beyond 6.5 eV both fell short. The DFT code gives the levels and the moments, and our own scripts find the band edges among them."}, "notes": ["The DFT code calculated the crystal as relaxed in r²SCAN, with no atom moved, in B3LYP, which has 20% exact exchange at every range, with parameters fitted to molecules."], "structure": {"cell": {"a": 4.869}, "sites": [["Be", "4a", 0, 0, 0], ["S", "4c", 0.25, 0.25, 0.25]], "relaxed_in": "r²SCAN", "starting_structure": "a measured one from the Crystallography Open Database"}, "values": {"band_gap_by_B3LYP_in_eV": 4.73}, "notes_on_the_results": {"notes": ["Band gap (B3LYP): 4.73 eV, indirect, from Γ to X. The least direct gap is 7.26 eV, at a point near k = (0.09, 0.03, 0). r²SCAN's own gap is 3.59 eV, and its least direct gap is 6.21 eV. Here k is in the reciprocal axes of the conventional cell."]}, "run_times": {"this_calculation": ["B3LYP single point with band energies (2 atoms, 6×6×6 k-mesh, bands at 2 k-points): 6 s on 16 vCPUs (AMD EPYC)."]}}